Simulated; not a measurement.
{"formula": "Sr2ZrGeO6", "space_group": "Fm-3m", "property": "lattice thermal conductivity", "of": {"temperature_K": 300}, "method": {"name": "harmonic phonons by finite displacements in r²SCAN", "program": "Our DFT code for the forces and phonopy 4.13 for the interpolation, with our own scripts for the force constants and sums", "known_error": "In our tests of r²SCAN, 11 of 136 crystals with a measured structure had an imaginary mode, and in 7 crystals whose lowest mode was at 20i to 73i cm⁻¹, VASP's lay within 9 cm⁻¹ of it."}, "notes": ["The remaining notes are on the crystal's structure and ground state.", "The gap in r²SCAN is typically 20 to 30% too narrow, by our tests."], "caution": "Some of these results are doubtful; see the notes after them.", "structure": {"cell": {"a": 7.925}, "sites": [["Sr", "8c", 0.25, 0.25, 0.25], ["Zr", "4a", 0, 0, 0], ["Ge", "4b", 0.5, 0.5, 0.5], ["O", "24e", 0.2611, 0, 0]], "relaxed_in": "r²SCAN", "starting_structure": "a calculated one from the Materials Project"}, "values": {"conductivity_W_per_m_K": null}, "ground_state": {"method": "r²SCAN", "program": "our DFT code", "energy_above_hull_meV_per_atom": 5, "magnetic_order": "none"}, "notes_on_the_results": {"notes": ["No conductivity was calculated, since the Boltzmann equation needs every phonon to be real.", "There are imaginary modes at 3 of the 8 wavevectors that were calculated. The lowest calculated mode is 87i cm⁻¹ at Γ. It has 100% of its kinetic energy on O. O moves furthest. So the crystal would distort at 0 K, unless zero-point motion prevents it. Heat can make such a structure stable, which harmonic phonons can't show."]}, "run_times": {"this_property": ["Our DFT code, r²SCAN single point, 13 runs: from 7 s (10 atoms, 4×4×4 k-mesh) to 21 s (20 atoms, 32 k-points) on 4 vCPUs (AMD EPYC), summing to 3.8 min.", "Our DFT code, r²SCAN single point, 25 runs (40 atoms, 16 k-points): 11 to 17 s each on 16 vCPUs (AMD EPYC), summing to 6.2 min.", "Our DFT code, r²SCAN DFPT permittivity and Born charges with their ground state (10 atoms, 4×4×4 k-mesh, further k-points of its own for the field's response): 16 s on 4 vCPUs (AMD EPYC).", "phonopy, phonon spectrum and thermal properties from given force constants (10 atoms): 3 s on 4 vCPUs (AMD EPYC).", "phonopy, phonon density of states from given force constants (10 atoms): 4 s on 4 vCPUs (AMD EPYC).", "Together these used 1.9 vCPU-hours."]}}